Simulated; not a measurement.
{"formula": "CuZnGaSe3", "space_group": "Cm", "property": "surface energy and band edges", "of": {"face": "(2 0 -1)", "terminations": ["Cu, with Se at 0.48 Å beneath it as cut", "Se, with Zn at 0.47 Å beneath it as cut"]}, "method": {"name": "r²SCAN on a slab", "program": "dft"}, "notes": ["The cut breaks 7.7 Cu–Se (2.39 Å) and 3.8 Zn–Se (2.49 Å) bonds per nm², for the two new faces together.", "The slab's two sides differ, so its energy and stress are their means, and any pair of numbers is in the order of the terminations.", "The slab is bare and stoichiometric. A learned potential (PET-OMat) chose its cut.", "The remaining notes are on the crystal's structure and ground state.", "r²SCAN puts Cu's and Ag's filled d levels too high, so such a compound's gap is typically 0.6 to 1.1 eV too narrow, and can close."], "caution": "Some of these results are doubtful; see the notes after them.", "structure": {"cell": {"a": 13.153, "b": 3.971, "c": 5.63, "beta": 115.33}, "sites": [["Cu", "2a", 0, 0, 0], ["Zn", "2a", 0.3358, 0, 0.3422], ["Ga", "2a", 0.6635, 0, 0.6838], ["Se", "2a", 0.1636, 0, 0.4212], ["Se", "2a", 0.4996, 0, 0.763], ["Se", "2a", 0.8347, 0, 0.0857]], "relaxed_in": "r²SCAN", "starting_structure": "a calculated one from the Materials Project", "slab": {"atoms": 24, "thickness_A": 20.4, "surface_cell": {"a": 3.97, "b": 6.87, "gamma": 73.2}}}, "values": {"mean_surface_energy_J_per_m2": null, "ionisation_energy_eV": null, "electron_affinity_eV": null}, "ground_state": {"method": "r²SCAN", "program": "dft", "energy_above_hull_meV_per_atom": 15, "magnetic_order": "none"}, "notes_on_the_results": {"notes": ["As cut, the slab has an electric field inside, from a polar cut or from charge that passes between its sides, and it wasn't relaxed. Another termination of this face needn't have one. Such a field tilts a slab's levels, and makes its energy depend on its thickness. So its figures are unreliable, and none is given as a value."], "on_the_method": {"known_error": "None applies, since it gives no value."}}, "run_times": {"this_property": ["The learned potential PET-OMat, first guess at the structure, which DFT may not use (6 atoms): 8 s on 4 vCPUs (Intel Xeon).", "The learned potential PET-OMat, screening and relaxations of candidate slabs, 5 runs (at most 128 atoms): from 33 s (1 face) to 3.1 min (15 faces) on 16 vCPUs, summing to 6.0 min.", "r²SCAN relaxation in a fixed cell (36 atoms, 8 k-points, cell with vacuum, 4 steps): 4 s on one H100 GPU.", "r²SCAN relaxation in a fixed cell (54 atoms, 8 k-points, cell with vacuum, 5 steps): 95 s on 16 vCPUs (AMD EPYC).", "r²SCAN single point, 18 runs: from 15 s (12 atoms, 140 k-points) to 4.7 min (48 atoms, 56 k-points, cell with vacuum) on 16 vCPUs, summing to 28 min.", "r²SCAN single point, 6 runs: from 19 s (6 atoms, 255 k-points) to 2.4 min (6 atoms, 1,540 k-points) on 4 vCPUs, summing to 5.1 min.", "r²SCAN single point with band energies (54 atoms, 15 k-points, bands at 22 k-points, cell with vacuum): 2.7 min on 16 vCPUs (AMD EPYC).", "r²SCAN single point with band energies, 2 runs (6 atoms, 135 k-points, bands at 1 k-point): 11 to 12 s each on 4 vCPUs (AMD EPYC).", "HSE06 single point with band energies (6 atoms, 135 k-points, bands at 3 k-points): 32 s on 16 vCPUs (AMD EPYC).", "HSE06 single point (36 atoms, 6 k-points, cell with vacuum): 21 min on 16 vCPUs (AMD EPYC).", "Together these used 16 vCPU-hours and 4 s of an H100.", "These runs were for 7 cuts of its faces together."]}}